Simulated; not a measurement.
{"formula": "Ca2GaSi", "space_group": "P2_1/m", "property": "optical response and colour of a metal", "method": {"name": "r²SCAN", "program": "dft", "known_error": "In our tests on 21 metals, its reflectance near 633 nm missed the measured one by 4 percentage points in the median, but by 19 to 28 in copper, TiN and AuAl₂, and in an earlier test by 38 in VN."}, "notes": ["The spectrum is that of independent particles, without local fields or spin–orbit coupling. The free electrons' damping isn't calculated, but taken as 0.1 eV. The transitions between bands are smeared by 0.1 eV, and their lifetimes, which would smooth peaks and dips, are left out.", "A reflectance is a flat surface's at normal incidence, and the colour is that of its mirror reflection in daylight. They and ε are means over polarisations. The film is free-standing and has that mean ε, and the sunlight is AM1.5G. The sphere is far smaller than the wavelength, and a value for a range is a mean over photon energy. The dip is the lowest clear local minimum from 390 to 750 nm, and its place is only rough.", "The lowest plasmon is taken as the first energy at which ε₁ rises through zero with an ε₂ under 2, or under 5 if that zero is sharp. The strongest peak of energy loss can lie far higher. Over 8 eV ε₁ often grazes zero, so the plasmon can be many eV wide, and another zero could have counted. Its energy hasn't been tested against measurement."], "caution": "The crystal's structure or ground state is in some doubt; see the notes after the results.", "structure": {"cell": {"a": 5.931, "b": 4.076, "c": 8.663, "beta": 107.2}, "sites": [["Ca", "2e", 0.2065, 0.25, 0.4276], ["Ca", "2e", 0.7144, 0.25, 0.9317], ["Ga", "2e", 0.6447, 0.25, 0.2836], ["Si", "2e", 0.1534, 0.25, 0.7834]], "relaxed_in": "r²SCAN", "starting_structure": "a calculated one from the Alexandria database"}, "values": {"unscreened_plasma_energy_of_free_electrons_eV": 2.6, "least_unscreened_plasma_energy_over_polarisations_eV": 1.72, "polarisation_of_plasmon_and_onset": "in the direction in which the crystal conducts best", "lowest_plasmon_eV": 13.03, "interband_onset_eV": null, "reflectance_percent": {"450 nm": 41, "550 nm": 46, "633 nm": 44, "650 nm": 44}, "permittivity_at_633_nm": {"ε1": 7.6, "ε2": 17}, "dip_in_reflectance": {"wavelength_nm": 490, "reflectance_percent": 38}, "interband_ε2": {"0.5 eV": 3.5, "0.75 eV": 4.0, "1 eV": 7.5, "1.25 eV": 9.0, "1.5 eV": 12, "2 eV": 17, "3 eV": 13, "5 eV": 6.6}, "colour_CIELAB": {"L*": 72, "a*": 0, "b*": 4, "C*": 4}, "sunlight_absorbed_by_an_opaque_piece_percent": 58, "daylight_through_a_10_nm_film_percent": 30, "width_of_hyperbolic_range_eV": 0.11, "absorption_of_a_small_sphere_in_water_um2_per_um3": {"400 to 700 nm": 14, "700 to 1350 nm": 5.3}, "mean_interband_ε2_from_800_to_2500_nm": 7.3}, "ground_state": {"method": "r²SCAN", "program": "dft", "energy_above_hull_meV_per_atom": 11, "magnetic_order": "none"}, "notes_on_the_results": {"notes": ["The free electrons' plasma energy is 2.60 eV (3.2 at 36° from c, 2.6 along b and 1.7 at 19° from a). The plasmon is given for light polarised in the direction in which the crystal conducts best. That polarisation's ε₁ first rises through zero at 0.85 eV, but with an ε₂ of 8.8 that is too damped to count as a plasmon. The lowest zero that is sharp, or has little loss, is the plasmon at 13.03 eV.", "Up to 8 eV, the mean ε₂ of the transitions between bands has local peaks of 17 at 1.9 eV and 13 at 2.9 eV. For light polarised in the direction in which the crystal conducts best, the ε₂ of the transitions between bands is already over 1 at 0.3 eV, the lowest energy that is looked at, so no onset is given. A clear window, in which it stays under 1 just above the plasmon, is looked for only where the plasmon lies under 5 eV.", "At 633 nm, by axis, ε is 4.7 + 8.0i at 37° from c, 5.5 + 30i along b and 12 + 13i at 19° from a. Depending on the polarisation, the reflectance runs from 32 to 57%, a contrast of 25 points.", "The absorption of a small sphere of it in water has no strong, clear peak between 0.5 and 5 eV, but rises to 67 μm² per μm³ by 5 eV. The sphere's plasmon needs ε₁ near −3.5 and a small ε₂.", "From 0.59 eV to 0.70 eV the crystal is hyperbolic: ε₁ is negative for one polarisation and positive for another, and in both larger in size than ε₂. The loss matters least at 0.65 eV, where ε is −12 + 7.9i at 40° from c and 8.1 + 5.4i at 22° from a. Its lower end is set by the positive ε₁, and just beyond it ε is 6.0 + 6.3i at 22° from a. Its upper end is set by the negative ε₁, and just beyond it ε is −7.4 + 7.6i at 40° from c.", "The remaining notes are on the crystal's structure and ground state.", "The crystal lies 11 meV per atom above another structure of this formula, one from the Materials Project in space group Amm2."]}, "run_times": {"this_property": ["r²SCAN single point with independent-particle optics (8 atoms, 288 k-points, 144-point k-mesh for the optics, 114 bands, k·p interpolation between the k-points): 85 s on 4 vCPUs (AMD EPYC)."]}}